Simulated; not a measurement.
{"formula": "Sr2CaYS4", "space_group": "P2/m", "property": "Bader charges", "method": {"name": "r²SCAN, with Bader's analysis of the density", "program": "our DFT code", "known_error": "In our tests on over 100 crystals, our DFT code's and VASP's mean charges of an element differed by 0.01 e in the median, and by about 0.3 e at most, in perchlorates, where our DFT code's match a calculation with all the electrons."}, "notes": ["A Bader charge is not an oxidation state: in a salt it's usually smaller, and in an alloy it also counts how the atoms share the space.", "Our own script averages the atoms' charges, and gives any maximum of the density on a bond between two like atoms of a non-metal or metalloid to those atoms.", "Electrons between the atoms, as in an electride, count as an atom's unless the density has a maximum there."], "values": {"mean_charges_e": {"Sr": 1.45, "Ca": 1.48, "Y": 1.9, "S": -1.57}, "mean_basin_volumes_Å3": {"Sr": 18.6, "Ca": 13.4, "Y": 15.6, "S": 32.2}}, "structure": {"cell": {"a": 7.087, "b": 4.08, "c": 7.145, "beta": 109.2}, "sites": [["Sr", "1a", 0, 0, 0], ["Sr", "1e", 0.5, 0.5, 0], ["Ca", "1f", 0, 0.5, 0.5], ["Y", "1g", 0.5, 0, 0.5], ["S", "2m", 0.2491, 0, 0.7321], ["S", "2n", 0.2606, 0.5, 0.2697]], "relaxed_in": "r²SCAN", "starting_structure": "a calculated one from the Alexandria database"}, "ground_state": {"method": "r²SCAN", "program": "our DFT code", "energy_above_hull_meV_per_atom": 28, "magnetic_order": "none"}, "run_times": {"this_property": ["Our DFT code, r²SCAN single point with Bader charges (8 atoms, 432 k-points): 8 s on 16 vCPUs (AMD EPYC)."]}}